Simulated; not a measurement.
{"formula": "VMn4Co10Ga5", "space_group": "R-3m", "property": "relaxed structure and formation energy", "method": {"name": "r²SCAN", "program": "dft", "known_error": "On magnetic metals in our tests, it missed measured formation enthalpies by 0.08 eV per atom and volumes by 2% on average. Its competing phases and elements may have used any of our builds. Put on one zero, their energies agreed within 0.13 meV per atom in nine of ten, but about one magnetic run in fifty ended in another state."}, "notes": ["A learned potential took the relaxation's first steps, and DFT finished it. No distortion of lower symmetry was looked for, except any that an order of spins or orbitals brings, so the crystal may be unstable against one.", "The hull is built from a list of measured and predicted phases of these elements, in the same method. Most of those were relaxed by a learned potential and then loosely by DFT, which in a few left the potential's cell as it was.", "In our tests the cohesive energies of 22 transition metals missed by 0.4 eV per atom on average, and a compound carries its elements' errors in proportion.", "The states at the Fermi level are averaged over about 0.1 eV.", "A label such as Mn1 counts that element's sites, in the structure's order.", "Our list of phases has no other structure of this formula, so none was compared.", "r²SCAN puts the magnetic metals Cr, Fe and Co too low in energy beside many of their compounds, so one that has been made can seem unstable, most of all where that element is among its competing phases. In our tests, the formation energies of CoSb, Co₂P, Zr₂Co, HfCo₂, FeGe, FeSi and Cr₃Si lay about 0.1 to 0.2 eV per atom above measured ones, but those of Pt's alloys with Cr or Fe (CrPt₃, FePt, FePt₃ and Fe₃Pt) lay about as far below.", "r²SCAN can give a metal moments that are too large, or that the real one lacks, and can choose the wrong order."], "caution": "Some of these results are doubtful; see the notes after them.", "values": {"formation_energy_eV_per_atom": -0.253, "energy_above_hull_meV_per_atom": 0, "cohesive_energy_eV_per_atom": 4.21, "band_gap_eV": 0.0, "states_at_fermi_level_per_eV_per_atom": 0.48, "unenhanced_sommerfeld_coefficient_mJ_per_K2_per_mol_of_atoms": 1.14, "density_g_per_cm3": 8.63, "volume_Å3_per_atom": 11.63, "magnetic_order": "antiferromagnetic", "kind_of_order_is_decided_in_this_method": false, "net_moment_μB_per_formula_unit": 0.0, "dimensions_of_bonding": 3, "is_polar": false, "nearest_neighbours_Å": {"Mn–Co": 2.41, "V–Co": 2.41, "Co–Ga": 2.44}, "neighbours": {"V": "8 Co (2 at 2.41 and 6 at 2.45 Å) and 6 Ga at 2.88 Å", "Mn1 and Mn2": "8 Co at 2.41 to 2.55 Å and 6 Ga at 2.83 to 2.89 Å", "Co1": "1 V at 2.41 Å, 4 Ga (3 at 2.44 and 1 at 2.52 Å), 3 Mn at 2.50 Å and 6 Co (3 at 2.86 and 3 at 2.89 Å)", "Co2": "4 Ga (3 at 2.46 and 1 at 2.53 Å), 4 Mn (1 at 2.48 and 3 at 2.51 Å) and 6 Co (3 at 2.80 and 3 at 2.88 Å)", "Co3 and Co5": "4 Mn at 2.41 to 2.48 Å, 4 Ga at 2.44 to 2.48 Å and 6 Co at 2.86 to 2.89 Å", "Co4": "4 Ga (1 at 2.45 and 3 at 2.51 Å), 3 V at 2.45 Å, 1 Mn at 2.55 Å and 6 Co (3 at 2.78 and 3 at 2.86 Å)", "Ga1": "8 Co at 2.46 Å and 6 Mn at 2.89 Å", "Ga2": "8 Co at 2.47 to 2.53 Å and 6 Mn (3 at 2.83 and 3 at 2.84 Å)", "Ga3": "8 Co (4 at 2.44, 1 at 2.45 and 3 at 2.51 Å), 3 Mn at 2.84 Å and 3 V at 2.88 Å"}, "shortest_distances_of_other_pairs_Å": {"Mn–Mn": 3.98, "Ga–Ga": 3.99}, "lowest_mixture_of_other_formulas": [{"formula": "Mn4Co11Ga5", "space_group": "R-3m", "share_of_atoms": 0.5, "formation_energy_eV_per_atom": -0.213, "structure_is_by_analogy": true}, {"formula": "VMnCo4Ga2", "space_group": "R-3m", "share_of_atoms": 0.4, "formation_energy_eV_per_atom": -0.297, "structure_is_by_analogy": true}, {"formula": "Mn2CoGa", "space_group": "Cmcm", "share_of_atoms": 0.1, "formation_energy_eV_per_atom": -0.277, "structure_is_from": "our own calculations"}], "energy_above_that_mixture_meV_per_atom": 0}, "structure": {"cell": {"a": 4.038, "c": 49.437}, "sites": [["V", "3a", 0, 0, 0], ["Mn", "6c", 0, 0, 0.2012], ["Mn", "6c", 0, 0, 0.4002], ["Co", "6c", 0, 0, 0.0487], ["Co", "6c", 0, 0, 0.151], ["Co", "6c", 0, 0, 0.2499], ["Co", "6c", 0, 0, 0.3487], ["Co", "6c", 0, 0, 0.4503], ["Ga", "3b", 0, 0, 0.5], ["Ga", "6c", 0, 0, 0.0997], ["Ga", "6c", 0, 0, 0.2992]], "relaxed_in": "r²SCAN", "before_relaxation": {"source": "a guess, made by putting other elements into another crystal's structure, and relaxing or resizing it with learned potentials", "space_group": "R-3m", "cell": {"a": 4.021, "c": 49.238}, "sites": [["V", "3a", 0, 0, 0], ["Mn", "6c", 0, 0, 0.2], ["Mn", "6c", 0, 0, 0.4002], ["Co", "6c", 0, 0, 0.0489], ["Co", "6c", 0, 0, 0.15], ["Co", "6c", 0, 0, 0.25], ["Co", "6c", 0, 0, 0.3489], ["Co", "6c", 0, 0, 0.4499], ["Ga", "3b", 0, 0, 0.5], ["Ga", "6c", 0, 0, 0.0999], ["Ga", "6c", 0, 0, 0.2992]]}}, "notes_on_the_results": {"notes": ["The formation energy is relative to bcc V, antiferromagnetic δ-Mn (lower in r²SCAN than its usual form), ferromagnetic fcc Co (lower in r²SCAN than its usual form) and α-Ga.", "The relaxed crystal is itself among the listed phases, one built by analogy with a form of CrMn₄Co₁₀Ga₅.", "The magnetic order is undecided, since the lowest states are too close to rank with confidence."]}, "run_times": {"relaxation_and_ground_state": ["The learned potential PET-OMat, first guess at the structure, which DFT may not use (20 atoms): 11 s on 4 vCPUs (AMD EPYC).", "r²SCAN single point (20 atoms, 49 k-points, spin-polarised): 88 s on 4 vCPUs (Intel Xeon).", "r²SCAN single point (20 atoms, 169 k-points, spin-polarised, light settings): 42 s on 16 vCPUs (Intel Xeon).", "r²SCAN relaxation, 6 runs (spin-polarised): from 27 s (20 atoms, 196 k-points, 7 steps) to 6.5 min (80 atoms, 48 k-points, 7 steps) on 16 vCPUs, summing to 12 min.", "r²SCAN single point, 69 runs (spin-polarised): from 9 s (20 atoms, 169 k-points, light settings) to 3.2 min (80 atoms, 100 k-points, light settings) on 16 vCPUs, summing to 51 min.", "r²SCAN single point with band energies (20 atoms, 1,250 k-points, bands at 111 k-points, spin-polarised): 3.5 min on 16 vCPUs (Intel Xeon).", "Together these used 18 vCPU-hours."]}}